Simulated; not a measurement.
{"formula": "SrNi2P2", "space_group": "I4/mmm", "property": "surface energy and work function", "of": {"face": "(1 0 3)", "termination": "Ni, with P at 0.55 Å beneath it as cut"}, "method": {"name": "r²SCAN on a slab", "program": "dft", "known_error": "In our r²SCAN tests, work functions were 0.2 eV too low on average and up to 0.7 (37 faces of 16 crystals), and five elements' mean surface energies within 21% of measurement; compounds' are untested."}, "notes": ["The slab has no spin, so any moment that Ni would take up at the face is left out.", "The surface stress is rough: in our test on one face of a metal, it went from 0.8 to 1.9 N/m with the mesh and the thickness.", "The cut breaks 12.8 Sr–P (3.22 Å), 6.4 Ni–Ni (2.75 Å) and 6.4 Ni–P (2.23 Å) bonds per nm², for the two new faces together.", "The slab is bare and stoichiometric. A learned potential (PET-OMat) chose its cut and starting positions, from which r²SCAN relaxed it. A reconstruction may have been missed, and no other thickness was tried."], "values": {"surface_energy_J_per_m2": 0.75, "work_function_eV": 3.79, "tensile_surface_stress_averaged_over_directions_N_per_m": 0.7, "outer_atoms_move_out_from_slab_middle_A": {"Ni": -0.41}}, "structure": {"cell": {"a": 3.888, "c": 11.101}, "sites": [["Sr", "2a", 0, 0, 0], ["Ni", "4d", 0, 0.5, 0.25], ["P", "4e", 0, 0, 0.3485]], "relaxed_in": "r²SCAN", "starting_structure": "a calculated one from the Materials Cloud three-dimensional crystals database, as copied in the data set Massive Atomic Diversity", "slab": {"atoms": 30, "thickness_A": 16.1, "surface_cell": {"a": 3.89, "b": 8.28, "gamma": 103.6}}}, "ground_state": {"method": "r²SCAN", "program": "dft", "energy_above_hull_meV_per_atom": 0, "magnetic_order": "none"}, "run_times": {"this_property": ["The learned potential PET-OMat, first guess at the structure, which DFT may not use (5 atoms): 7 s on 4 vCPUs (Intel Xeon).", "The learned potential PET-OMat, screening and relaxations of candidate slabs, 3 runs (at most 112 atoms): from 33 s (1 face) to 3.2 min (12 faces) on 16 vCPUs, summing to 4.5 min.", "r²SCAN relaxation in a fixed cell, 4 runs (cell with vacuum): from 31 s (20 atoms, 60 k-points, 5 steps) to 1.8 min (30 atoms, 50 k-points, 8 steps) on 16 vCPUs (AMD EPYC), summing to 4.4 min.", "r²SCAN single point, 6 runs: from 21 s (10 atoms, 1,200 k-points) to 89 s (30 atoms, 98 k-points, cell with vacuum) on 16 vCPUs (AMD EPYC), summing to 4.8 min.", "r²SCAN single point, 2 runs (5 atoms): 55 s (3,528 k-points) and 64 s (2,450 k-points) on 4 vCPUs (AMD EPYC).", "Together these used 3.8 vCPU-hours.", "These runs were for 4 cuts of its faces together."]}}